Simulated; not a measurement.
{"material": "amorphous Sc₀.₇Zr₀.₃O₁.₆₅ on In₂AsP", "family": "amorphous insulators on silicon, germanium and other cubic channels", "design": {"channel": "In2AsP", "host": "Sc", "guest": "Zr", "share": 0.3, "nitrogen": 0}, "what": "one periodic stack of amorphous Sc₀.₇Zr₀.₃O₁.₆₅ and In₂AsP(001), with two interfaces", "formula": "In48Sc40Zr17As20O106P20", "method": "A stack is periodic, with two abrupt interfaces on In₂AsP(001), and has no native oxide, interlayer, hydrogen or fixed charge. Both of the channel's faces end in In. The insulator has just enough extra anions to take the electrons of the faces' cut bonds. The channel is an unstrained, ordered cell of eight atoms, and not a random alloy. The insulator was melted and quenched between the faces by the learned potential PET-MAD, with every mass set to 25 u, under restraints that keep the channel whole, its back bonds free of anions, the anions apart and the film unpolarised. Then r²SCAN relaxed it for up to about eight steps at one k-point, with the channel's inner planes held, and lined up the two sides by the potentials at their atoms. The insulator's edges are medians over 6 cells of the glass alone, which PET-MAD quenched and r²SCAN relaxed. They are from PBE0 with 1/ε∞ of exact exchange, in one snapshot of PET-MAD's zero-point and 300 K vibrations. The channel's edges are HSE06's at r²SCAN's lattice, with the valence edge raised as spin–orbit coupling raises r²SCAN's. The code is our DFT code, but for the channel's lattice and spin–orbit shift and the glass's ε∞, which are VASP's.", "check_against_measurements": {"summary": "This method failed its check, against internal photoemission from one group on 12 channels and photoemission from seven groups on silicon. Between channels, a change in the insulator's conduction edge over the channel's valence edge was 0.68 eV off (root mean square), where 0.5 was allowed and predicting no change gives 0.70. A change of insulator was 0.69 eV off for electrons, against 0.64, and 0.87 for holes, against 0.92. Without silica, both were about twice as far off as predicting no change. Against internal photoemission, the conduction edges of insulators other than silica lay 0.5 eV too low on silicon, on average, and 0.5 eV too high on germanium. Barriers for holes were 0.7 eV too high on average, and Al₂O₃'s and HfO₂'s on silicon 0.9 to 2.3 eV too high. Nine of the alloy channels weren't compared, SiGe among them. The channel's gap, which the barrier for electrons subtracts, is unchecked, as are the density, the permittivity and the bonds.", "properties": {}}, "caveats": ["The potential feels no long-range field, and it sets where the ions near the interface end up, and so the interface's dipole. Melting eight pairs again in r²SCAN moved their mean barriers by up to 0.7 eV, and the standard errors leave that out.", "A stack has a gap if r²SCAN gives it over 0.3 eV at its one k-point. The others are averaged in, and the mean is unsound if they are the majority.", "By our own rule, a cell is partly crystallised if its cations' strongest Bragg peak is over half a perfect crystal's. Glassy ones have 0.15 to 0.4 of it, and some lie between.", "The hybrid's gaps of these glasses can miss those of real films by about 2 eV either way. Silica's is 9.9 eV against a measured 8.9 (Afanas'ev and Stesmans, 2000)."], "this_stack": {"electron_barrier_ev": 3.708, "hole_barrier_ev": 1.368, "r2scan_gap_at_one_k_point_ev": 1.553}, "mean_of_all_stacks": {"electron_barrier_ev": 2.983, "hole_barrier_ev": 2.099, "percent_with_a_gap": 100.0}, "partly_crystallised": false, "strongest_bragg_peak_of_the_cations": 0.23, "mean_atom_of_the_channel_faces": {"bonds_to_insulator_anions": 2.0, "bonds_to_insulator_cations": 0.188, "bonds_along_the_face": 0.0, "share_with_under_four_bonds": 0.062}, "largest_force_left_ev_angstrom": 0.052, "quench_ps": 13.8, "structure_from_learned_potential": {"lattice_angstrom": [[12.012, 0.0, 0.0], [0.0, 12.012, 0.0], [0.0, 0.0, 33.014]], "sites_fractional": [["In", 0.0415, 0.0206, 0.4565], ["In", 0.2456, 0.2369, 0.4456], ["In", 0.0157, 0.5046, 0.4461], ["In", 0.2327, 0.743, 0.4631], ["In", 0.5103, 0.0113, 0.4545], ["In", 0.7451, 0.2322, 0.4622], ["In", 0.5328, 0.5132, 0.4541], ["In", 0.7484, 0.745, 0.4616], ["P", 0.1271, 0.3705, 0.4044], ["As", 0.388, 0.127, 0.4044], ["P", 0.1371, 0.8753, 0.4102], ["As", 0.3775, 0.6286, 0.4158], ["P", 0.637, 0.3681, 0.4127], ["As", 0.8852, 0.1239, 0.4145], ["P", 0.6265, 0.8696, 0.4135], ["As", 0.8744, 0.6326, 0.4099], ["In", 0.0005, 0.2465, 0.3625], ["In", 0.2495, 0.0004, 0.3626], ["In", 0.0082, 0.7552, 0.3643], ["In", 0.2529, 0.5057, 0.3643], ["In", 0.5132, 0.2593, 0.3624], ["In", 0.7475, 0.9974, 0.3668], ["In", 0.5044, 0.7501, 0.3657], ["In", 0.7484, 0.5018, 0.3645], ["P", 0.125, 0.125, 0.3184], ["As", 0.375, 0.375, 0.3184], ["P", 0.125, 0.625, 0.3184], ["As", 0.375, 0.875, 0.3184], ["P", 0.625, 0.125, 0.3184], ["As", 0.875, 0.375, 0.3184], ["P", 0.625, 0.625, 0.3184], ["As", 0.875, 0.875, 0.3184], ["In", 0.004, 0.0, 0.2729], ["In", 0.246, 0.25, 0.2729], ["In", 0.004, 0.5, 0.2729], ["In", 0.246, 0.75, 0.2729], ["In", 0.504, 0.0, 0.2729], ["In", 0.746, 0.25, 0.2729], ["In", 0.504, 0.5, 0.2729], ["In", 0.746, 0.75, 0.2729], ["P", 0.125, 0.375, 0.2274], ["As", 0.375, 0.125, 0.2274], ["P", 0.125, 0.875, 0.2274], ["As", 0.375, 0.625, 0.2274], ["P", 0.625, 0.375, 0.2274], ["As", 0.875, 0.125, 0.2274], ["P", 0.625, 0.875, 0.2274], ["As", 0.875, 0.625, 0.2274], ["In", 0.004, 0.25, 0.1819], ["In", 0.246, 0.0, 0.1819], ["In", 0.004, 0.75, 0.1819], ["In", 0.246, 0.5, 0.1819], ["In", 0.504, 0.25, 0.1819], ["In", 0.746, 0.0, 0.1819], ["In", 0.504, 0.75, 0.1819], ["In", 0.746, 0.5, 0.1819], ["P", 0.125, 0.125, 0.1364], ["As", 0.375, 0.375, 0.1364], ["P", 0.125, 0.625, 0.1364], ["As", 0.375, 0.875, 0.1364], ["P", 0.625, 0.125, 0.1364], ["As", 0.875, 0.375, 0.1364], ["P", 0.625, 0.625, 0.1364], ["As", 0.875, 0.875, 0.1364], ["In", 0.9994, 0.0018, 0.0911], ["In", 0.2469, 0.2482, 0.0922], ["In", 0.9973, 0.5065, 0.092], ["In", 0.2402, 0.753, 0.0919], ["In", 0.4962, 0.0119, 0.0917], ["In", 0.7405, 0.2597, 0.0881], ["In", 0.5123, 0.4978, 0.0897], ["In", 0.74, 0.7558, 0.0904], ["P", 0.1106, 0.3635, 0.0491], ["As", 0.3857, 0.15, 0.0426], ["P", 0.1204, 0.8757, 0.045], ["As", 0.3776, 0.6307, 0.0467], ["P", 0.6346, 0.3949, 0.0371], ["As", 0.8677, 0.1238, 0.0453], ["P", 0.6148, 0.8873, 0.0462], ["As", 0.8801, 0.6407, 0.0451], ["In", 0.0044, 0.2318, 0.998], ["In", 0.2521, 0.0083, 0.0091], ["In", 0.0021, 0.7626, 0.9941], ["In", 0.2465, 0.4879, 0.0154], ["In", 0.5074, 0.2778, 0.988], ["In", 0.6993, 0.0427, 0.0021], ["In", 0.4733, 0.7887, 0.0028], ["In", 0.7915, 0.5068, 0.9919], ["O", 0.8156, 0.8242, 0.5118], ["O", 0.5311, 0.1958, 0.8681], ["O", 0.827, 0.6001, 0.687], ["O", 0.6711, 0.0287, 0.7351], ["O", 0.7466, 0.7136, 0.6166], ["O", 0.8541, 0.6983, 0.7699], ["Zr", 0.5276, 0.8524, 0.8179], ["O", 0.3939, 0.9983, 0.4979], ["O", 0.8993, 0.9971, 0.7723], ["O", 0.4414, 0.0889, 0.6098], ["O", 0.1834, 0.3349, 0.6481], ["Sc", 0.4293, 0.0717, 0.865], ["Sc", 0.5442, 0.1311, 0.7282], ["O", 0.562, 0.5059, 0.6359], ["O", 0.2729, 0.7991, 0.522], ["Sc", 0.8646, 0.2961, 0.9172], ["Sc", 0.3521, 0.349, 0.7166], ["Sc", 0.4429, 0.6114, 0.6517], ["Sc", 0.5732, 0.352, 0.8876], ["Sc", 0.8552, 0.7543, 0.6615], ["Zr", 0.1558, 0.4795, 0.7603], ["O", 0.4747, 0.7772, 0.6439], ["Sc", 0.0031, 0.969, 0.7255], ["Zr", 0.243, 0.6497, 0.8515], ["O", 0.1226, 0.617, 0.4759], ["Zr", 0.6035, 0.8043, 0.6061], ["O", 0.1758, 0.3312, 0.7297], ["Sc", 0.0514, 0.4849, 0.9347], ["O", 0.6472, 0.6191, 0.4848], ["Sc", 0.3805, 0.8633, 0.9193], ["Sc", 0.0339, 0.4769, 0.8438], ["O", 0.5053, 0.7498, 0.944], ["Zr", 0.9711, 0.7459, 0.8133], ["O", 0.9197, 0.8689, 0.8451], ["O", 0.2847, 0.7487, 0.8942], ["O", 0.964, 0.3989, 0.8906], ["O", 0.1478, 0.117, 0.9763], ["Sc", 0.7585, 0.9842, 0.685], ["O", 0.9107, 0.3849, 0.9696], ["O", 0.7347, 0.789, 0.896], ["Zr", 0.9637, 0.8654, 0.5424], ["O", 0.1129, 0.1202, 0.7305], ["O", 0.9517, 0.8452, 0.9428], ["O", 0.5815, 0.522, 0.8914], ["O", 0.7808, 0.3067, 0.7447], ["O", 0.1548, 0.9198, 0.6865], ["O", 0.0226, 0.2213, 0.5506], ["Zr", 0.6308, 0.3737, 0.7713], ["Zr", 0.0915, 0.2324, 0.6807], ["O", 0.2149, 0.8395, 0.6152], ["O", 0.7624, 0.6111, 0.9429], ["O", 0.9747, 0.4611, 0.5044], ["O", 0.7265, 0.5068, 0.7498], ["Sc", 0.8794, 0.7104, 0.9111], ["Zr", 0.2134, 0.9733, 0.8302], ["O", 0.377, 0.5133, 0.694], ["O", 0.238, 0.1109, 0.6603], ["O", 0.8662, 0.113, 0.7043], ["O", 0.6164, 0.94, 0.651], ["Sc", 0.2806, 0.0324, 0.7164], ["O", 0.445, 0.9963, 0.7133], ["O", 0.0454, 0.4612, 0.5819], ["O", 0.5429, 0.6566, 0.7043], ["O", 0.2778, 0.0192, 0.898], ["O", 0.7156, 0.7979, 0.6992], ["O", 0.1074, 0.5963, 0.8071], ["O", 0.5825, 0.2717, 0.6063], ["O", 0.4431, 0.3503, 0.9345], ["O", 0.3235, 0.4679, 0.7658], ["Sc", 0.7024, 0.3007, 0.5672], ["O", 0.5715, 0.3974, 0.8275], ["Zr", 0.1886, 0.2061, 0.7814], ["Sc", 0.6213, 0.6708, 0.9117], ["O", 0.5742, 0.8018, 0.7634], ["Zr", 0.9313, 0.0367, 0.8299], ["Sc", 0.8123, 0.2238, 0.6609], ["O", 0.8039, 0.0448, 0.8785], ["O", 0.3455, 0.89, 0.9786], ["O", 0.2839, 0.3259, 0.5772], ["O", 0.2402, 0.5499, 0.5523], ["O", 0.6138, 0.9854, 0.8379], ["O", 0.9052, 0.8996, 0.6841], ["Sc", 0.9334, 0.3579, 0.5509], ["Zr", 0.6889, 0.6755, 0.7415], ["O", 0.2617, 0.6205, 0.6292], ["O", 0.1659, 0.6338, 0.7279], ["O", 0.2085, 0.4583, 0.9573], ["O", 0.6806, 0.1357, 0.5588], ["Sc", 0.7895, 0.1362, 0.7581], ["O", 0.2188, 0.0734, 0.5725], ["O", 0.7256, 0.4808, 0.5736], ["O", 0.3836, 0.9233, 0.8342], ["Sc", 0.5047, 0.5557, 0.8378], ["O", 0.7599, 0.9728, 0.9508], ["Zr", 0.1436, 0.9915, 0.6279], ["Sc", 0.1787, 0.2134, 0.54], ["Sc", 0.2554, 0.9709, 0.5222], ["O", 0.9404, 0.6338, 0.8596], ["O", 0.2915, 0.1312, 0.8256], ["O", 0.0258, 0.7094, 0.6688], ["Sc", 0.7215, 0.5365, 0.6313], ["O", 0.7891, 0.0757, 0.6293], ["Sc", 0.9932, 0.6627, 0.7253], ["Sc", 0.0757, 0.5674, 0.5335], ["O", 0.4074, 0.2918, 0.6634], ["O", 0.1477, 0.5224, 0.8841], ["O", 0.0892, 0.0843, 0.8097], ["O", 0.6266, 0.1692, 0.9722], ["O", 0.9595, 0.1674, 0.939], ["Sc", 0.6836, 0.156, 0.8437], ["O", 0.5455, 0.7224, 0.8537], ["O", 0.7411, 0.3921, 0.6645], ["O", 0.0442, 0.8067, 0.7554], ["Sc", 0.1902, 0.4589, 0.6104], ["O", 0.5385, 0.6809, 0.5721], ["Sc", 0.7176, 0.0023, 0.5272], ["Sc", 0.9082, 0.0015, 0.9246], ["Sc", 0.2145, 0.7795, 0.7649], ["Sc", 0.5674, 0.339, 0.6608], ["O", 0.0595, 0.7204, 0.5576], ["Sc", 0.6724, 0.9422, 0.8994], ["O", 0.8789, 0.0204, 0.5373], ["O", 0.2404, 0.9468, 0.7698], ["O", 0.8458, 0.2731, 0.5975], ["O", 0.1176, 0.3599, 0.8062], ["O", 0.3358, 0.6866, 0.7986], ["O", 0.2056, 0.2744, 0.9001], ["O", 0.526, 0.3334, 0.7276], ["O", 0.6586, 0.0823, 0.4767], ["Zr", 0.8495, 0.4354, 0.7138], ["Zr", 0.6017, 0.0892, 0.6126], ["O", 0.6291, 0.198, 0.7842], ["Zr", 0.4082, 0.6123, 0.7439], ["O", 0.0287, 0.1259, 0.6371], ["O", 0.0454, 0.0321, 0.8834], ["O", 0.1721, 0.1145, 0.4853], ["O", 0.5057, 0.9664, 0.9068], ["O", 0.5456, 0.574, 0.778], ["Zr", 0.1546, 0.1274, 0.9148], ["Sc", 0.297, 0.4106, 0.9075], ["O", 0.0007, 0.628, 0.9529], ["Sc", 0.9167, 0.1074, 0.5886], ["O", 0.79, 0.3109, 0.5141], ["O", 0.6328, 0.1769, 0.6751], ["O", 0.2567, 0.3265, 0.4981], ["O", 0.8376, 0.1711, 0.8167], ["O", 0.7253, 0.2866, 0.8876], ["Sc", 0.1937, 0.7432, 0.6705], ["Sc", 0.2303, 0.7216, 0.5746], ["O", 0.3556, 0.5188, 0.8629], ["O", 0.3316, 0.1849, 0.7447], ["O", 0.0026, 0.9426, 0.5947], ["O", 0.3366, 0.7596, 0.7161], ["Sc", 0.3387, 0.4259, 0.533], ["O", 0.0802, 0.9174, 0.5055], ["O", 0.4947, 0.4627, 0.5154], ["Sc", 0.5253, 0.8488, 0.6984], ["O", 0.6198, 0.9334, 0.5696], ["Sc", 0.3328, 0.2039, 0.6221], ["Sc", 0.6107, 0.5662, 0.5414], ["O", 0.9485, 0.319, 0.683], ["O", 0.1513, 0.8066, 0.8269], ["O", 0.9886, 0.4974, 0.7406]]}, "structure_after_r2scan": {"lattice_angstrom": [[12.012, 0.0, 0.0], [0.0, 12.012, 0.0], [0.0, 0.0, 33.014]], "sites_fractional": [["In", 0.0361, 0.0175, 0.4582], ["In", 0.2413, 0.2319, 0.4462], ["In", 0.0121, 0.4992, 0.4455], ["In", 0.2246, 0.7412, 0.4645], ["In", 0.5053, 0.0065, 0.4539], ["In", 0.7396, 0.2276, 0.462], ["In", 0.5276, 0.5083, 0.4536], ["In", 0.7445, 0.739, 0.4608], ["P", 0.1259, 0.3667, 0.4039], ["As", 0.3857, 0.1261, 0.4044], ["P", 0.1338, 0.8743, 0.4104], ["As", 0.3731, 0.6269, 0.4164], ["P", 0.6348, 0.3658, 0.4119], ["As", 0.8829, 0.1211, 0.4149], ["P", 0.6236, 0.8657, 0.4131], ["As", 0.8732, 0.6302, 0.4092], ["In", 0.998, 0.2435, 0.3628], ["In", 0.2477, 0.9988, 0.3633], ["In", 0.0075, 0.7539, 0.3646], ["In", 0.2517, 0.5042, 0.365], ["In", 0.511, 0.2575, 0.3624], ["In", 0.7459, 0.9956, 0.3677], ["In", 0.5011, 0.7462, 0.3661], ["In", 0.7467, 0.4999, 0.3647], ["P", 0.125, 0.125, 0.3184], ["As", 0.375, 0.375, 0.3184], ["P", 0.125, 0.625, 0.3184], ["As", 0.375, 0.875, 0.3184], ["P", 0.625, 0.125, 0.3184], ["As", 0.875, 0.375, 0.3184], ["P", 0.625, 0.625, 0.3184], ["As", 0.875, 0.875, 0.3184], ["In", 0.004, 0.0, 0.2729], ["In", 0.246, 0.25, 0.2729], ["In", 0.004, 0.5, 0.2729], ["In", 0.246, 0.75, 0.2729], ["In", 0.504, 0.0, 0.2729], ["In", 0.746, 0.25, 0.2729], ["In", 0.504, 0.5, 0.2729], ["In", 0.746, 0.75, 0.2729], ["P", 0.125, 0.375, 0.2274], ["As", 0.375, 0.125, 0.2274], ["P", 0.125, 0.875, 0.2274], ["As", 0.375, 0.625, 0.2274], ["P", 0.625, 0.375, 0.2274], ["As", 0.875, 0.125, 0.2274], ["P", 0.625, 0.875, 0.2274], ["As", 0.875, 0.625, 0.2274], ["In", 0.004, 0.25, 0.1819], ["In", 0.246, 0.0, 0.1819], ["In", 0.004, 0.75, 0.1819], ["In", 0.246, 0.5, 0.1819], ["In", 0.504, 0.25, 0.1819], ["In", 0.746, 0.0, 0.1819], ["In", 0.504, 0.75, 0.1819], ["In", 0.746, 0.5, 0.1819], ["P", 0.125, 0.125, 0.1364], ["As", 0.375, 0.375, 0.1364], ["P", 0.125, 0.625, 0.1364], ["As", 0.375, 0.875, 0.1364], ["P", 0.625, 0.125, 0.1364], ["As", 0.875, 0.375, 0.1364], ["P", 0.625, 0.625, 0.1364], ["As", 0.875, 0.875, 0.1364], ["In", 0.9995, 0.0005, 0.0905], ["In", 0.2468, 0.2477, 0.0916], ["In", 0.9983, 0.5048, 0.0913], ["In", 0.2406, 0.7517, 0.0912], ["In", 0.4967, 0.0105, 0.0911], ["In", 0.7404, 0.2586, 0.0875], ["In", 0.5117, 0.4977, 0.0893], ["In", 0.7409, 0.7543, 0.0899], ["P", 0.1077, 0.3586, 0.0483], ["As", 0.3843, 0.1466, 0.0418], ["P", 0.1169, 0.8712, 0.0443], ["As", 0.3752, 0.6273, 0.0459], ["P", 0.6325, 0.3924, 0.0369], ["As", 0.8658, 0.1205, 0.045], ["P", 0.6135, 0.8841, 0.0457], ["As", 0.8786, 0.6369, 0.0446], ["In", 0.0016, 0.2251, 0.9963], ["In", 0.2487, 0.0048, 0.0087], ["In", 0.9981, 0.7557, 0.9921], ["In", 0.2436, 0.4842, 0.0146], ["In", 0.5045, 0.2741, 0.9871], ["In", 0.6968, 0.0408, 0.0015], ["In", 0.4697, 0.7858, 0.0022], ["In", 0.7922, 0.5011, 0.9912], ["O", 0.8124, 0.8158, 0.5106], ["O", 0.5213, 0.1846, 0.8671], ["O", 0.8226, 0.5864, 0.6847], ["O", 0.6628, 0.0172, 0.7327], ["O", 0.7363, 0.7033, 0.6158], ["O", 0.8409, 0.6857, 0.769], ["Zr", 0.5172, 0.8416, 0.8181], ["O", 0.3863, 0.9926, 0.496], ["O", 0.8897, 0.9857, 0.771], ["O", 0.4347, 0.0778, 0.6072], ["O", 0.174, 0.3254, 0.6474], ["Sc", 0.4168, 0.0623, 0.8648], ["Sc", 0.5366, 0.1197, 0.726], ["O", 0.5526, 0.4967, 0.6355], ["O", 0.27, 0.7936, 0.5226], ["Sc", 0.8555, 0.2853, 0.9167], ["Sc", 0.3426, 0.3372, 0.7164], ["Sc", 0.4342, 0.6022, 0.6526], ["Sc", 0.566, 0.3399, 0.8864], ["Sc", 0.8447, 0.7424, 0.6608], ["Zr", 0.1444, 0.4676, 0.7598], ["O", 0.4682, 0.7674, 0.6428], ["Sc", 0.995, 0.956, 0.7246], ["Zr", 0.2316, 0.6403, 0.8507], ["O", 0.1182, 0.6116, 0.475], ["Zr", 0.5954, 0.7959, 0.6044], ["O", 0.1661, 0.3204, 0.7288], ["Sc", 0.0439, 0.4752, 0.9339], ["O", 0.6436, 0.6128, 0.4829], ["Sc", 0.3706, 0.8532, 0.9191], ["Sc", 0.0227, 0.4657, 0.8432], ["O", 0.4963, 0.741, 0.9438], ["Zr", 0.9598, 0.7319, 0.8119], ["O", 0.9087, 0.8552, 0.8438], ["O", 0.2742, 0.7401, 0.8934], ["O", 0.9549, 0.3875, 0.8902], ["O", 0.1434, 0.1116, 0.9757], ["Sc", 0.7511, 0.9756, 0.6827], ["O", 0.9073, 0.3757, 0.9692], ["O", 0.725, 0.7786, 0.8966], ["Zr", 0.9598, 0.8565, 0.5414], ["O", 0.1024, 0.1092, 0.7295], ["O", 0.9436, 0.8366, 0.9414], ["O", 0.5742, 0.5101, 0.8909], ["O", 0.7733, 0.2958, 0.7451], ["O", 0.144, 0.9096, 0.6859], ["O", 0.0149, 0.2146, 0.5489], ["Zr", 0.6222, 0.3588, 0.7704], ["Zr", 0.0821, 0.2227, 0.6803], ["O", 0.2069, 0.8315, 0.6145], ["O", 0.7546, 0.6, 0.9422], ["O", 0.9699, 0.4539, 0.5031], ["O", 0.7111, 0.4953, 0.7471], ["Sc", 0.8699, 0.7004, 0.9098], ["Zr", 0.2015, 0.9614, 0.8297], ["O", 0.3684, 0.4994, 0.6935], ["O", 0.2302, 0.1, 0.6598], ["O", 0.8565, 0.1034, 0.7026], ["O", 0.6095, 0.9307, 0.649], ["Sc", 0.2721, 0.0221, 0.716], ["O", 0.4363, 0.9861, 0.7117], ["O", 0.0404, 0.4529, 0.5805], ["O", 0.529, 0.6485, 0.7043], ["O", 0.2688, 0.0093, 0.8987], ["O", 0.7038, 0.7838, 0.6983], ["O", 0.0956, 0.5853, 0.8066], ["O", 0.574, 0.2631, 0.6048], ["O", 0.4365, 0.3422, 0.9341], ["O", 0.3127, 0.4563, 0.7653], ["Sc", 0.6942, 0.294, 0.5662], ["O", 0.563, 0.3866, 0.8264], ["Zr", 0.1771, 0.1943, 0.781], ["Sc", 0.6115, 0.6593, 0.9114], ["O", 0.5646, 0.794, 0.7635], ["Zr", 0.9214, 0.0226, 0.8288], ["Sc", 0.8041, 0.2143, 0.659], ["O", 0.7946, 0.0311, 0.8778], ["O", 0.3398, 0.8842, 0.9788], ["O", 0.2779, 0.3185, 0.5771], ["O", 0.2351, 0.5418, 0.5516], ["O", 0.6048, 0.9737, 0.8377], ["O", 0.8952, 0.888, 0.6833], ["Sc", 0.9261, 0.3517, 0.5504], ["Zr", 0.6752, 0.6655, 0.7422], ["O", 0.2545, 0.6115, 0.6287], ["O", 0.1544, 0.6206, 0.7274], ["O", 0.2022, 0.4551, 0.9569], ["O", 0.6741, 0.1292, 0.5565], ["Sc", 0.7812, 0.1242, 0.7569], ["O", 0.211, 0.0683, 0.5722], ["O", 0.718, 0.4725, 0.5733], ["O", 0.3731, 0.9144, 0.8339], ["Sc", 0.4965, 0.5446, 0.8376], ["O", 0.7508, 0.9653, 0.9508], ["Zr", 0.135, 0.9825, 0.6278], ["Sc", 0.1718, 0.2088, 0.5402], ["Sc", 0.2512, 0.9647, 0.5229], ["O", 0.9289, 0.6212, 0.8589], ["O", 0.278, 0.1207, 0.8264], ["O", 0.0176, 0.6999, 0.6676], ["Sc", 0.7129, 0.5268, 0.6313], ["O", 0.7822, 0.0667, 0.6267], ["Sc", 0.9839, 0.65, 0.7236], ["Sc", 0.0713, 0.5592, 0.5329], ["O", 0.3991, 0.2772, 0.6633], ["O", 0.1382, 0.512, 0.8833], ["O", 0.0786, 0.071, 0.8079], ["O", 0.6316, 0.173, 0.9724], ["O", 0.9533, 0.1575, 0.9383], ["Sc", 0.6735, 0.1416, 0.8427], ["O", 0.5347, 0.7118, 0.8541], ["O", 0.7315, 0.3805, 0.6634], ["O", 0.033, 0.7932, 0.7544], ["Sc", 0.1844, 0.45, 0.6102], ["O", 0.5319, 0.6751, 0.569], ["Sc", 0.7138, 0.9962, 0.5256], ["Sc", 0.8992, 0.9925, 0.9235], ["Sc", 0.2034, 0.7686, 0.7639], ["Sc", 0.5578, 0.3289, 0.6598], ["O", 0.0563, 0.7134, 0.556], ["Sc", 0.6621, 0.9311, 0.8996], ["O", 0.8765, 0.0139, 0.5344], ["O", 0.2291, 0.9356, 0.7692], ["O", 0.8385, 0.2649, 0.5959], ["O", 0.1062, 0.3486, 0.8056], ["O", 0.3222, 0.6761, 0.7976], ["O", 0.1963, 0.2675, 0.9013], ["O", 0.5173, 0.3177, 0.7268], ["O", 0.655, 0.0765, 0.4744], ["Zr", 0.8389, 0.4244, 0.713], ["Zr", 0.5951, 0.0799, 0.6104], ["O", 0.6206, 0.1837, 0.7831], ["Zr", 0.3957, 0.601, 0.7436], ["O", 0.0204, 0.1169, 0.636], ["O", 0.0373, 0.022, 0.882], ["O", 0.1673, 0.1104, 0.4852], ["O", 0.4954, 0.9572, 0.9065], ["O", 0.5338, 0.5697, 0.7781], ["Zr", 0.1458, 0.1185, 0.9138], ["Sc", 0.2887, 0.4043, 0.9069], ["O", 0.9907, 0.6182, 0.9525], ["Sc", 0.9113, 0.0997, 0.5869], ["O", 0.7817, 0.3082, 0.5131], ["O", 0.6253, 0.166, 0.6728], ["O", 0.2519, 0.3218, 0.4982], ["O", 0.8275, 0.1567, 0.816], ["O", 0.7175, 0.2739, 0.8864], ["Sc", 0.1843, 0.7342, 0.6697], ["Sc", 0.2265, 0.7127, 0.5747], ["O", 0.3463, 0.5112, 0.8626], ["O", 0.3196, 0.1726, 0.7446], ["O", 0.9956, 0.9342, 0.5932], ["O", 0.3224, 0.7468, 0.7149], ["Sc", 0.3354, 0.4188, 0.5334], ["O", 0.0788, 0.9086, 0.5046], ["O", 0.4907, 0.4568, 0.5141], ["Sc", 0.5205, 0.8395, 0.6972], ["O", 0.6171, 0.9253, 0.5677], ["Sc", 0.3255, 0.1914, 0.6211], ["Sc", 0.6077, 0.5604, 0.5402], ["O", 0.9387, 0.3088, 0.6819], ["O", 0.14, 0.7953, 0.8261], ["O", 0.9775, 0.4854, 0.7402]]}, "definitions": "The barrier for holes is the channel's valence edge less the insulator's, and that for electrons is the insulator's conduction edge less the channel's. By our own rule, the glass's valence edge passes over one filled level for every 20 anions, which in oxides usually puts it 0.2 to 0.7 eV under the highest, and with nitrogen can put it further. Its conduction edge passes over up to as many empty levels that are spread over fewer than ten atoms.", "run_times": ["r²SCAN and HSE06 on the channel's crystal in our DFT code (8 atoms): 118 s on 16 vCPUs (AMD EPYC).", "melt, quench and vibrations of the glass with PET-MAD, 6 runs (106 atoms): 1,448 to 1,593 s each on 4 vCPUs (AMD EPYC, Intel Xeon).", "r²SCAN relaxation of the glass in our DFT code, 6 runs (106 atoms): 140 to 406 s each on 16 vCPUs (AMD EPYC, Intel Xeon).", "levels of the glass in our DFT code, once with HSE06 and twice with dielectric-dependent PBE0, 6 runs (106 atoms): 230 to 471 s each on 16 vCPUs (AMD EPYC, Intel Xeon).", "melt and quench of the insulator on the channel with PET-MAD, 10 runs (251 atoms): 441 to 1,296 s each on 16 vCPUs (AMD EPYC, Intel Xeon).", "r²SCAN relaxation of the stack in our DFT code, 10 runs (251 atoms): 242 to 664 s each on 16 vCPUs (AMD EPYC, Intel Xeon)."]}